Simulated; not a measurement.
{"formula": "CaY2ZrO6", "space_group": "R3", "property": "point defect", "of": {"defect": "Nb on Zr's site"}, "method": {"name": "r²SCAN supercell at one k-point, searched from several starting structures in PBEsol, relaxed in VASP, given its energies by single points in our DFT code, corrected for its size, and set against HSE06's band edges", "program": "VASP 6.6.1 for the supercells' structures, with our DFT code for their energies, our DFT code for the band edges and the permittivity, and pydefect 0.10.1 for the correction", "known_error": "Twenty donors' levels were 0.15 eV from measured ones on average, but the seven deeper than 0.1 eV were 0.4 off and the worst 1.4; formation energies were 0.5 eV off for Schottky and Frenkel pairs, nearly all in halides, and a like calculation of neutral oxygen vacancies was 0.8 eV off. All those tests but the oxygen vacancies' had VASP's energies for the supercells, and not our DFT code's. The cells weren't relaxed again in our DFT code, which would usually change the energies only slightly. A capture's relaxation and emission peak are more sensitive to that."}, "notes": ["Charges from +1 to −3 were calculated, in a supercell of 60 atoms whose images lie 10.0 Å apart. There, at one mean-value k-point, away from Γ, VASP relaxed 21 defect structures with PBEsol, and then, with r²SCAN, the best at each charge that the defect held. A relaxation stops, often at its first step in the second functional, once it is predicted to gain under 4 meV more in the first or 8 meV in the second, and that gain is counted. One that runs out of steps may have up to 50 meV left. The size correction (after Kumagai and Oba) uses a static permittivity of 14.8 to 15.3 by axis.", "Where Nb has a partly filled d or f shell, its levels are less sure, since r²SCAN misplaces such a shell.", "The remaining notes are on the crystal's structure and ground state.", "The gap in r²SCAN is typically 20 to 30% too narrow, by our tests."], "caution": "Some of these results are doubtful; see the notes after them.", "values": {"host_band_gap_eV": 6.23, "stable_charges": [1, 0, -1, -2], "transition_levels": [{"charges": "+1/0", "above_valence_band_eV": 4.63, "below_conduction_band_eV": 1.6}, {"charges": "0/-1", "above_valence_band_eV": 5.11, "below_conduction_band_eV": 1.12}, {"charges": "-1/-2", "above_valence_band_eV": 5.55, "below_conduction_band_eV": 0.68}], "formation_energy_with_fermi_level_at_valence_band_top_eV": {"+1": -3.77, "0": 0.87, "-1": 5.97, "-2": 11.52, "-3": 18.02}, "formation_energy_with_fermi_level_in_mid_gap_eV": -0.65, "growth_for_these_energies": {"favours_the_defect": "most", "chemical_potentials_from_elements_at_0_K_eV": {"Nb": -0.56, "Zr": -2.88}, "in_equilibrium_with": ["the phases into which the crystal would decompose, in its place", "solid Y₂O₃ from the Materials Project", "solid CaZrO₃ from the Materials Project", "solid CaNb₂O₄ from the Materials Project", "solid Ca₄Nb₂O₉ from the Materials Project", "solid Y₄Zr₃O₁₂ from the Materials Project"]}, "unpaired_electrons": {"+1": 0, "0": 1, "-1": 2, "-2": 3}, "capture_of_a_carrier": {"charge_before": 0, "captures": "hole", "zero_phonon_line_eV": 4.63, "relaxation_energy_eV": 1.12, "mean_phonon_energy_meV": 71, "huang_rhys_factor": 15.9, "classical_barrier_to_nonradiative_capture_eV": 2.74, "emission_peak_if_radiative_eV": 3.51, "emission_width_at_300_K_eV": 0.71}}, "structure": {"cell": {"a": 5.707, "c": 14.949}, "sites": [["Ca", "3a", 0, 0, 0], ["Y", "3a", 0, 0, 0.2188], ["Y", "3a", 0, 0, 0.7207], ["Zr", "3a", 0, 0, 0.5086], ["O", "9b", 0.01, 0.3697, 0.7807], ["O", "9b", 0.0586, 0.6748, 0.2741]], "relaxed_in": "r²SCAN", "starting_structure": "a calculated one from the Alexandria database"}, "ground_state": {"method": "r²SCAN", "program": "our DFT code", "energy_above_hull_meV_per_atom": 43, "magnetic_order": "none"}, "notes_on_the_results": {"notes": ["Aligned by the mean electrostatic potential, HSE06's valence-band top lies 0.75 eV below r²SCAN's, and its conduction-band bottom 0.30 eV above r²SCAN's, whose gap is 5.17 eV with the supercell's settings. Unless it is said below, a deep level stays put while those edges move, so its depth changes by that edge's shift.", "The formation energies and levels are from single points in our DFT code with r²SCAN, at the same k-point, on the structures that VASP relaxed: the perfect cell's and the defect's at charges of +1, 0, −1, −2 and −3. The elements' energies are our DFT code's too, as the chemical potentials are. The structures, the spins, the orbitals that decide which states count and the relaxation that follows a capture are VASP's. So are r²SCAN's own gap and band edges above, and the energy by which the perfect crystal traps a carrier, which therefore compares only roughly with the energies here.", "At a charge of +1, it has 6 O at 1.97 to 2.10 Å, where Zr had 6 O at 2.08 to 2.17 Å. At a charge of 0, with one unpaired electron and 84% of the atoms' spin on one Nb, it has 6 O at 1.99 to 2.18 Å, where Zr had 6 O at 2.08 to 2.17 Å. At a charge of −1, with two unpaired electrons and 86% of the atoms' spin on one Nb, it has 6 O at 2.13 to 2.26 Å, where Zr had 6 O at 2.08 to 2.17 Å. At a charge of −2, with three unpaired electrons and 83% of the atoms' spin on one Nb, it has 6 O at 2.26 to 2.29 Å, where Zr had 6 O at 2.08 to 2.17 Å.", "These energies put the crystal 43 meV per atom above its competing phases of other formulas, so it is taken as level with them, which narrows the chemical potentials' range or fixes them.", "At a charge of 0 the defect can capture a hole from the valence-band top, which frees 4.63 eV. The atoms then move, by 1.6 amu^½ Å in mass-weighted distance, and give 1.12 eV to phonons, so the emission peaks at 3.51 eV. Of that relaxation, 0.40 eV is the correction for the cell's size, mostly for the ions' polarisation beyond it. The motion and its forces are only those within the cell. By the forces that set off that motion, the phonons' mean energy is 71 meV, and so the Huang–Rhys factor is 16. That makes the band 0.66 eV wide at half its height in the cold, and 0.71 eV at 300 K. The two states' parabolas cross 2.7 eV up, which is the classical barrier to capture without light. Any error in HSE06's gap passes into these energies. Stiff modes rule the phonons' mean energy, so the Huang–Rhys factor is a lower bound. This isn't the light of a transition within Nb's own d or f shells, which wasn't calculated. The hole is taken from its band's edge, though by this method it first traps itself in this crystal, by 0.76 eV, which would lower the zero-phonon line by as much. In our tests in GaN, this method's emission peaks were 0.15 to 0.9 eV too low.", "O₂ is taken as no richer than at 1000 K and 1 bar, and all else is at 0 K. With the Fermi level less than 3.77 eV above the valence-band top, or less than 0.47 eV below the conduction-band bottom, its energy is below zero, so it would form until it had pushed the Fermi level back.", "At a charge of −3, where it isn't stable, the last carriers may be the band's own, which only so small a cell holds near the defect. By this method, the last electron at a charge of −2 is bound hardly more deeply, if at all, than one that traps itself in the perfect crystal, which gains 0.60 eV with its self-interaction avoided. So it may belong or pass to the host, and that charge may not be stable. Each charge's spin was chosen at a k-point that splits degenerate levels, and in PBEsol unless another came close there, so a higher one may be the true one. Only the nearest neighbours are listed, so longer bonds may be left out. HSE06 often makes so wide a gap too narrow, by a few tenths of an eV or, in the widest, by over 2 eV, so levels may lie further from one edge or both than is given, and one just inside the true gap may be missed. The edges' error also passes into the formation energies of charged states, and of those with a shallow or localised carrier."]}, "run_times": {"this_property": ["Our DFT code, r²SCAN single point (10 atoms, 4×4×4 k-mesh): 6 s on 4 vCPUs (AMD EPYC).", "Our DFT code, HSE06 single point with band energies (10 atoms, 50 k-points, bands at 6 k-points): 74 s on 16 vCPUs (AMD EPYC).", "Our DFT code, r²SCAN single point with band energies (10 atoms, 5×5×5 k-mesh, bands at 4 k-points): 5 s on 4 vCPUs (AMD EPYC).", "Our DFT code, r²SCAN DFPT Γ-point phonons, permittivity and Born charges with their ground state (10 atoms, 4×4×4 k-mesh, further k-points of its own for the field's response): 19 s on 16 vCPUs (AMD EPYC).", "pydefect, finite-size charge corrections, 24 runs: 2 to 3 s each on 4 vCPUs (AMD EPYC), summing to 53 s.", "Our DFT code, r²SCAN single point, 6 runs (60 atoms, 1 k-point): from 22 s to 1.8 min (spin-polarised) on 4 vCPUs (Intel Xeon), summing to 4.8 min.", "Its runs, timed or not, include those on the perfect crystal, and any on an element, but not those behind its hull of competing phases."]}}